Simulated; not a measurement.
{"formula": "Ni8Al2Sn", "space_group": "C2/m", "property": "relaxed structure and formation energy", "method": {"name": "r²SCAN", "program": "dft", "known_error": "On alloys and other crystals with few anions or none in our tests, it missed measured formation enthalpies by 0.05 eV per atom and volumes by 1.5% on average. Its competing phases and elements may have used any of our builds. Put on one zero, their energies agreed within 0.13 meV per atom in nine of ten, but about one magnetic run in fifty ended in another state."}, "notes": ["A learned potential took the relaxation's first steps, and DFT finished it. No distortion of lower symmetry was looked for, except any that an order of spins or orbitals brings, so the crystal may be unstable against one.", "The values with spin–orbit coupling rest on a further run, with no atom moved. All the others leave it out.", "The hull is built from a list of measured and predicted phases of these elements, in the same method. Most of those were relaxed by a learned potential and then loosely by DFT, which in a few left the potential's cell as it was.", "In our tests the cohesive energies of 22 transition metals missed by 0.4 eV per atom on average, and a compound carries its elements' errors in proportion.", "The states at the Fermi level are averaged over about 0.1 eV.", "A label such as Ni1 counts that element's sites, in the structure's order.", "The formation energy is relative to ferromagnetic fcc Ni, fcc Al and grey Sn.", "Our list of phases has no other structure of this formula, so none was compared.", "r²SCAN puts grey tin, the reference for Sn, about 0.1 eV per atom too far below white tin, the metal (against the real difference in Mehl et al., arXiv:2010.07168). So a metal's formation energy can be about 0.1 eV too high for each Sn atom, as our fit to measured intermetallics also finds, with a wide scatter. That changes its energy above the hull only where elemental Sn is a competing phase.", "This is the lowest state found from eight collinear starts."], "structure": {"cell": {"a": 12.804, "b": 3.667, "c": 5.701, "beta": 106.28}, "sites": [["Ni", "4i", 0.0944, 0, 0.4691], ["Ni", "4i", 0.183, 0, 0.9135], ["Ni", "4i", 0.3538, 0, 0.7975], ["Ni", "4i", 0.4573, 0, 0.2848], ["Al", "4i", 0.2778, 0, 0.3462], ["Sn", "2a", 0, 0, 0]], "relaxed_in": "r²SCAN", "before_relaxation": {"source": "a calculated one from the Alexandria database", "space_group": "C2/m", "cell": {"a": 12.957, "b": 3.703, "c": 5.772, "beta": 106.28}, "sites": [["Ni", "4i", 0.0948, 0, 0.4698], ["Ni", "4i", 0.1829, 0, 0.9143], ["Ni", "4i", 0.3531, 0, 0.7957], ["Ni", "4i", 0.4573, 0, 0.2845], ["Al", "4i", 0.278, 0, 0.3455], ["Sn", "2a", 0, 0, 0]]}}, "values": {"formation_energy_eV_per_atom": -0.275, "energy_above_hull_meV_per_atom": 82, "cohesive_energy_eV_per_atom": 4.61, "band_gap_eV": 0.0, "states_at_fermi_level_per_eV_per_atom": 0.76, "unenhanced_sommerfeld_coefficient_mJ_per_K2_per_mol_of_atoms": 1.78, "density_g_per_cm3": 8.3, "volume_Å3_per_atom": 11.68, "magnetic_order": "none", "formation_energy_with_spin_orbit_eV_per_atom": -0.275, "band_gap_with_spin_orbit_eV": 0.0, "states_at_fermi_level_with_spin_orbit_per_eV_per_atom": 0.76, "dimensions_of_bonding": 3, "is_polar": false, "nearest_neighbours_Å": {"Ni–Ni": 2.39, "Ni–Al": 2.42, "Ni–Sn": 2.53}, "neighbours": {"Ni1": "8 Ni at 2.47 to 2.58 Å, 3 Al (2 at 2.49 and 1 at 2.63 Å) and 1 Sn at 2.61 Å [cuboctahedron]", "Ni2": "3 Al (1 at 2.42 and 2 at 2.49 Å), 8 Ni at 2.46 to 2.59 Å and 1 Sn at 2.53 Å [cuboctahedron]", "Ni3": "7 Ni at 2.46 to 2.72 Å, 3 Al (2 at 2.47 and 1 at 2.48 Å) and 2 Sn at 2.64 Å [cuboctahedron]", "Ni4": "9 Ni at 2.39 to 2.72 Å, 1 Al at 2.42 Å and 2 Sn at 2.61 Å [cuboctahedron]", "Al": "10 Ni at 2.42 to 2.63 Å and 2 Al at 2.76 Å [cuboctahedron]", "Sn": "12 Ni (2 at 2.53, 6 at 2.61 and 4 at 2.64 Å) [cuboctahedron]"}, "shortest_distances_of_other_pairs_Å": {"Al–Sn": 3.55, "Sn–Sn": 3.67}, "lowest_mixture_of_other_formulas": [{"formula": "Ni3Al", "space_group": "Pm-3m", "share_of_atoms": 0.727, "formation_energy_eV_per_atom": -0.424, "structure_is_from": "the Materials Project"}, {"formula": "Ni3Sn2", "space_group": "Pnma", "share_of_atoms": 0.227, "formation_energy_eV_per_atom": -0.215, "structure_is_from": "the Materials Project"}, {"formula": "Ni", "share_of_atoms": 0.045}], "energy_above_that_mixture_meV_per_atom": 82}, "run_times": {"relaxation_and_ground_state": ["The learned potential PET-OMat, first guess at the structure, which DFT may not use (11 atoms): 12 s on 4 vCPUs (AMD EPYC).", "r²SCAN single point, 3 runs (11 atoms): from 16 s (240 k-points, light settings) to 35 s (72 k-points, spin-polarised) on 4 vCPUs (Intel Xeon), summing to 69 s.", "r²SCAN single point, 11 runs: from 8 s (11 atoms, 240 k-points, spin-polarised, light settings) to 67 s (11 atoms, 800 k-points, spin-polarised) on 16 vCPUs, summing to 4.5 min.", "r²SCAN relaxation (11 atoms, 336 k-points, 6 steps): 26 s on 16 vCPUs (Intel Xeon).", "r²SCAN single point with band energies (11 atoms, 392 k-points, bands at 499 k-points): 12 s on 16 vCPUs (AMD EPYC).", "r²SCAN single point with density of states (11 atoms, 196 k-points, 1,568-point k-mesh for the density of states): 10 s on 16 vCPUs (Intel Xeon).", "r²SCAN+SOC single point with density of states (11 atoms, 196 k-points, 1,568-point k-mesh for the density of states): 2.1 min on 16 vCPUs (Intel Xeon).", "Together these used 2.1 vCPU-hours."]}}